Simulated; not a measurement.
{"formula": "Ba4Tb2Cd3S10", "space_group": "Cmc2_1", "property": "band gap", "method": {"name": "HSE06, without phonons or spin–orbit coupling", "program": "our DFT code", "known_error": "In our tests on six semiconductors with 4f electrons in the core, HSE06's gap was narrower than the measured one, mostly an edge of absorption, by 0.35 eV on average and by up to 0.6."}, "notes": ["Real 4f levels can lie within the gap, and absorb light below it.", "Coordinates of k are in the reciprocal axes of the conventional cell.", "The remaining notes are on the crystal's structure and ground state.", "Tb is calculated as trivalent, with its 4f electrons held in the core, so their moment and levels are left out. Its PAW file is pslibrary's, regenerated with an added f projector that was set by agreement with VASP."], "structure": {"cell": {"a": 4.154, "b": 17.915, "c": 26.622}, "sites": [["Ba", "4a", 0, 0.0754, 0], ["Ba", "4a", 0, 0.0969, 0.1824], ["Ba", "4a", 0, 0.3371, 0.9542], ["Ba", "4a", 0, 0.3401, 0.2349], ["Tb", "4a", 0, 0.0041, 0.3434], ["Tb", "4a", 0, 0.42, 0.0975], ["Cd", "4a", 0, 0.2814, 0.575], ["Cd", "4a", 0, 0.3372, 0.8053], ["Cd", "4a", 0, 0.3437, 0.3876], ["S", "4a", 0, 0.0758, 0.6651], ["S", "4a", 0, 0.0915, 0.5279], ["S", "4a", 0, 0.1514, 0.8332], ["S", "4a", 0, 0.1571, 0.3619], ["S", "4a", 0, 0.2674, 0.1116], ["S", "4a", 0, 0.2865, 0.7209], ["S", "4a", 0, 0.2926, 0.4754], ["S", "4a", 0, 0.4268, 0.5905], ["S", "4a", 0, 0.4823, 0.7763], ["S", "4a", 0, 0.4892, 0.4143]], "relaxed_in": "r²SCAN+rVV10", "starting_structure": "a calculated one from the Materials Project"}, "values": {"band_gap_eV": 2.7, "gap_type": "indirect", "valence_top_at": "Γ", "conduction_bottom_at": "zone-boundary point k = (0, 1, 0)", "least_direct_gap_eV": 2.8, "least_direct_gap_at": "zone-boundary point k = (0, 1, 0)"}, "ground_state": {"method": "r²SCAN+rVV10", "program": "our DFT code", "energy_above_hull_meV_per_atom": 8, "band_gap_eV": 2.13, "magnetic_order_without_4f_moments": "none"}, "run_times": {"this_property": ["Our DFT code, HSE06 single point with band energies (38 atoms, 12 k-points, bands at 3 k-points): 11 min on 32 vCPUs (AMD EPYC)."]}}